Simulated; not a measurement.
{"formula": "K2CrNp2S6", "space_group": "C2/m", "property": "a calculation that gave no result", "of": {"calculation": "the spins' linear response", "settings": {"transition": "Curie", "functional": "r2SCAN"}}, "method": {"name": "the spins' linear response, for the crystal as relaxed in r²SCAN+rVV10", "program": "dft"}, "notes": ["The remaining notes are on the crystal's structure and ground state.", "A partly filled 5f shell has several states in r²SCAN, and a calculation can end in one that is up to 0.1 eV per atom above the lowest, with another gap and another ranking of the magnetic orders.", "The ground state's moments on neptunium are the spins alone, without the orbital moments that spin–orbit coupling brings. The real moments on neptunium, and their order, may be quite different, or they may vanish.", "r²SCAN puts the filled 5f levels of neptunium too high and the empty ones too low, so the real gap may be much wider than r²SCAN's.", "The ground state's two gaps alone don't show whether spin–orbit coupling has inverted the bands.", "With spin–orbit coupling a gap in r²SCAN+rVV10 is usually too narrow, unless the bands are inverted, so it needn't be nearer the real one than the gap without.", "r²SCAN+rVV10 can choose the wrong magnetic order, or give one to a crystal that really has none."], "caution": "The crystal's structure or ground state is in some doubt; see the notes after the results.", "structure": {"cell": {"a": 6.767, "b": 11.53, "c": 7.749, "beta": 107.34}, "sites": [["K", "4g", 0, 0.1718, 0], ["Cr", "2c", 0, 0, 0.5], ["Np", "4h", 0, 0.3336, 0.5], ["S", "4i", 0.2345, 0, 0.3084], ["S", "8j", 0.2201, 0.1527, 0.6935]], "relaxed_in": "r²SCAN+rVV10", "starting_structure": "a calculated one from the Alexandria database"}, "ground_state": {"method": "r²SCAN+rVV10", "program": "dft", "energy_above_hull_meV_per_atom": 70, "magnetic_order": "ferromagnetic", "kind_of_order_is_decided_in_this_method": false}, "notes_on_the_results": {"notes": ["The calculation in r²SCAN gave no ordering temperature. In this calculation the order doesn't hold, since some of its spins turn over or die, so there are no values.", "The remaining notes are on the crystal's structure and ground state.", "The magnetic order is undecided, since an order that lay near or below parallel spins in rougher runs has no final run on this structure.", "Relaxing the crystal in its magnetic order failed or led to another order, so its structure is not its own minimum.", "A distortion to a lower symmetry shifts atoms by up to 0.07 Å, which is averaged out in the structure that is given."]}, "run_times": {"this_calculation": ["r²SCAN single point (11 atoms, 63 k-points, spin-polarised, light settings): 2.8 min on 4 vCPUs (Intel Xeon)."]}}